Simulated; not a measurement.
{"formula": "U2H2BrCl3", "space_group": "P3m1", "property": "Bader charges", "method": {"name": "r²SCAN+rVV10, with Bader's analysis of the density", "program": "our DFT code", "known_error": "In our tests on over 100 crystals, our DFT code's and VASP's mean charges of an element differed by 0.01 e in the median, and by about 0.3 e at most, in perchlorates, where our DFT code's match a calculation with all the electrons."}, "notes": ["Sites are numbered by element in the order of the structure's list, and are given only where an element's atoms differ by 0.05 e or more.", "A Bader charge is not an oxidation state: in a salt it's usually smaller, and in an alloy it also counts how the atoms share the space.", "Our own script averages the atoms' charges, and gives any maximum of the density on a bond between two like atoms of a non-metal or metalloid to those atoms.", "The values leave out spin–orbit coupling.", "The remaining notes are on the crystal's structure and ground state.", "A partly filled 5f shell has several states in r²SCAN, and a calculation can end in one that is up to 0.1 eV per atom above the lowest, with another gap and another ranking of the magnetic orders.", "The ground state's moments on uranium are the spins alone, without the orbital moments that spin–orbit coupling brings. The real moments on uranium, and their order, may be quite different, or they may vanish.", "r²SCAN puts the filled 5f levels of uranium too high and the empty ones too low, so the real gap may be much wider than r²SCAN's, as it was by 1.5 to 2 eV in our tests of three dioxides.", "With spin–orbit coupling a gap in r²SCAN+rVV10 is usually too narrow, so it needn't be nearer the real one than the gap without.", "r²SCAN+rVV10 can choose the wrong magnetic order, or give one to a crystal that really has none."], "caution": "The crystal's structure or ground state is in some doubt; see the notes after the results.", "values": {"mean_charges_e": {"U": 1.97, "H": -0.59, "Br": -0.64, "Cl": -0.71}, "charges_of_unlike_sites_e": {"U1": 1.95, "U2": 2.0}, "mean_basin_volumes_Å3": {"U": 20.0, "H": 7.2, "Br": 33.5, "Cl": 29.3}}, "structure": {"cell": {"a": 3.927, "c": 13.188}, "sites": [["U", "1a", 0, 0, 0], ["U", "1a", 0, 0, 0.4879], ["H", "1b", "1/3", "2/3", 0.4878], ["H", "1c", "2/3", "1/3", 0.9982], ["Br", "1b", "1/3", "2/3", 0.8497], ["Cl", "1b", "1/3", "2/3", 0.1349], ["Cl", "1c", "2/3", "1/3", 0.3524], ["Cl", "1c", "2/3", "1/3", 0.623]], "relaxed_in": "r²SCAN+rVV10", "starting_structure": "a calculated one from the Open Quantum Materials Database"}, "ground_state": {"method": "r²SCAN+rVV10", "program": "our DFT code", "energy_above_hull_meV_per_atom": 15, "magnetic_order": "antiferromagnetic"}, "notes_on_the_results": {"notes": ["The remaining notes are on the crystal's structure and ground state.", "In its magnetic order, a distortion shifts atoms by up to 0.01 Å, which is averaged out in the structure that is given."]}, "run_times": {"this_property": ["Our DFT code, r²SCAN+rVV10 single point with Bader charges (32 atoms, 72 k-points, spin-polarised): 42 min on 16 vCPUs (Intel Xeon)."]}}